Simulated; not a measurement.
{"formula": "BaIn", "space_group": "Cmmm", "property": "electric field gradients and quadrupole couplings", "method": {"name": "r²SCAN", "program": "dft", "known_error": "In our tests on 74 crystals, 83 quadrupole couplings of various elements lay typically 10% from the measured ones, and within 25% four times in five, though small ones can be far off."}, "notes": ["The gradients are for atoms at rest. Vzz is the tensor's principal value of largest size. A coupling is the size of eQVzz/h, for the isotope's tabulated quadrupole moment Q (Stone, IAEA, INDC(NDS)-0833, 2021).", "Spin–orbit coupling is left out, which can move the gradients at and beside In. In our tests it moved some heavy elements' by next to nothing, and Bi's in Bi₂Se₃ by over half."], "caution": "Some of these results are doubtful; see the notes after them.", "values": {"sites": {"Ba": {"Vzz_1e21_V_per_m2": -2.22, "asymmetry": 0.59, "isotope": "137Ba", "quadrupole_coupling_size_MHz": 12.6, "highest_NQR_line_MHz": 6.68}, "In": {"Vzz_1e21_V_per_m2": -10.0, "asymmetry": 0.71, "Vzz_axis": "along a (towards a neighbouring In)", "isotope": "115In", "quadrupole_coupling_size_MHz": 187, "highest_NQR_line_MHz": 29.9}}}, "structure": {"cell": {"a": 8.129, "b": 9.063, "c": 4.101}, "sites": [["Ba", "4i", 0, 0.2121, 0], ["In", "4h", 0.3095, 0, 0.5]], "relaxed_in": "r²SCAN", "starting_structure": "a calculated one from the Alexandria database"}, "ground_state": {"method": "r²SCAN", "program": "dft", "energy_above_hull_meV_per_atom": 28, "magnetic_order": "none"}, "notes_on_the_results": {"notes": ["By Löwdin's projections, In's p orbital along the axis of Vzz holds 0.76 electrons, and the two across it 0.65 each on average. These counts move charge from anions to cations, so they compare only between sites with like neighbours, and to about 0.03 electron. In our tests an imbalance of under 0.2 electron followed the gradient poorly.", "At Ba, a coarser mesh of k-points may change the gradient by up to a quarter, or by 0.04 × 10²¹ V/m² where it is small.", "The remaining notes are on the crystal's structure and ground state.", "The crystal lies 28 meV per atom above another structure of this formula, one from the Materials Project in space group Cmcm."]}, "run_times": {"this_property": ["r²SCAN single point with electric field gradients, 2 runs (4 atoms): 12 s (2,600 k-points) and 21 s (6,664 k-points) on 16 vCPUs (AMD EPYC).", "r²SCAN single point (4 atoms, 1,408 k-points): 33 s on 4 vCPUs (AMD EPYC).", "Together these used 11 vCPU-minutes."]}}